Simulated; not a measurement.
{"formula": "Li2CaIn", "space_group": "Fm-3m", "property": "orbital make-up of the electronic states", "method": {"name": "r²SCAN, with Löwdin's projections of the states", "program": "our DFT code", "known_error": "In our tests on 61 crystals, our DFT code and VASP agreed within 0.05 eV on a centre and 1 point on a share nine times in ten, but another choice of orbitals often changes a share by 10 to 60% of itself, and typically moves a centre by 0.1 eV, or by 0.3 for an early metal's d and 0.7 for a metal's p."}, "notes": ["Our DFT code projects the states on free atoms' orbitals, made orthogonal by Löwdin's method, and our own script averages over energy, so counts and shares are approximate.", "A shell's centre is the mean energy of the middle 80% of its filled states, over all its element's atoms, and its marks are the means around their 10% and 90% points. Its count includes its share of the bonds, so a formally empty shell has one too.", "Energies are from the Fermi level, and states are counted down to −17 eV. A shell may have gaps between its marks, so its centre is a mean and needn't be a level. Weight in a distant band can pull a mark far out, and the centre too.", "Densities of states are of both spins, and are converged to about 5%, except beside narrow peaks and in dips. Those at the Fermi level are averaged over about 0.1 eV, so beside a steep edge they take in its tail.", "The rest of the states lies in shells that aren't named, such as most elements' outer s, or in no orbital, as between the atoms. Most metals' empty p shells aren't projected on, so their neighbours' counts and shares take in part of that weight.", "The empty d shell of Ca is projected on for the shares, and not for the counts.", "The d shell of Ca is wide enough to take in part of the neighbours' states, so its weight at the Fermi level can be too high.", "These states are calculated without spin–orbit coupling, which would split In 5p."], "structure": {"cell": {"a": 7.067}, "sites": [["Li", "8c", 0.25, 0.25, 0.25], ["Ca", "4a", 0, 0, 0], ["In", "4b", 0.5, 0.5, 0.5]], "relaxed_in": "r²SCAN", "starting_structure": "a calculated one from the Materials Project"}, "values": {"filled_shells": {"In 5s": {"electrons_per_atom": 1.5, "centre_eV": -5.11, "lower_mark_eV": -5.8, "upper_mark_eV": -2.9}, "In 5p": {"electrons_per_atom": 3.6, "centre_eV": -0.98, "lower_mark_eV": -2.2, "upper_mark_eV": -0.2}}, "states_at_the_fermi_level_per_eV_per_atom": 0.65, "mean_states_per_eV_per_atom_in_ranges_from_the_fermi_level": {"−1.5 to 0 eV": 0.56, "−0.3 to 0 eV": 0.74, "0 to 0.3 eV": 0.44, "0 to 1.5 eV": 0.22}, "shares_at_the_fermi_level_percent": {"In 5p": 58, "Ca 3d": 33, "In 5s": 1, "the rest": 8}, "states_at_the_fermi_level_per_eV_per_atom_of_its_element": {"Ca 3d": 0.87, "In 5s": 0.014, "In 5p": 1.51}}, "ground_state": {"method": "r²SCAN", "program": "our DFT code", "energy_above_hull_meV_per_atom": 0, "magnetic_order": "none"}, "notes_on_the_results": {"notes": ["Within 1.5 eV of the Fermi level the density of states, per eV and atom and averaged over about 0.1 eV, is highest (0.76) at −0.40 eV. It stays above half of that from −1.28 to +0.18 eV. Within 1.5 eV of the Fermi level it is lowest (0.070) at +1.00 eV."]}, "run_times": {"this_property": ["Our DFT code, r²SCAN single point with density of states, 2 runs (4 atoms, 9×9×9 k-mesh, 16×16×16 k-mesh for the density of states): 8 s each on 4 vCPUs (Intel Xeon).", "Of these, the runs added for the analysis of the shells (methods run: r²SCAN) used 32 vCPU-seconds.", "Of these, the runs added for the analysis of the Fermi level (methods run: r²SCAN) used 32 vCPU-seconds.", "A calculation may also rest on runs that weren't added for it."]}}